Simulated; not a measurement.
{"formula": "MgZnO2", "space_group": "R-3m", "property": "point defect", "of": {"defect": "Al on Zn's site"}, "method": {"name": "HSE06 supercell at one k-point, with the atoms held where r²SCAN left them after a search in PBEsol, and corrected for its size", "program": "VASP 6.6.1, with our DFT code for the band gap and the permittivities, and pydefect 0.10.1 for the correction", "known_error": "Twenty donors' levels were 0.13 eV from measured ones on average, but the eight deeper than 0.1 eV were 0.3 off and the worst 1.2."}, "notes": ["Charges from +1 to −1 were calculated, in a supercell of 80 atoms whose images lie 9.9 Å apart. There, at one mean-value k-point, away from Γ, VASP relaxed nine defect structures with PBEsol, and then, with r²SCAN, the best at each charge that the defect held. A relaxation stops, often at its first step in the second functional, once it is predicted to gain under 4 meV more in the first or 8 meV in the second, and that gain is counted. One that runs out of steps may have up to 50 meV left. The size correction (after Kumagai and Oba) uses a static permittivity of 14.0 to 16.5 by axis.", "Only the nearest neighbours are listed, so longer bonds may be left out.", "The remaining notes are on the crystal's structure and ground state.", "The gap in r²SCAN is typically 20 to 30% too narrow, by our tests."], "caution": "Some of these results are doubtful; see the notes after them.", "structure": {"cell": {"a": 3.001, "c": 14.626}, "sites": [["Mg", "3a", 0, 0, 0], ["Zn", "3b", 0, 0, 0.5], ["O", "6c", 0, 0, 0.2523]], "relaxed_in": "r²SCAN", "starting_structure": "a calculated one from the Alexandria database"}, "values": {"host_band_gap_eV": 4.47, "stable_charges": [1, 0], "transition_levels": [{"charges": "+1/0", "above_valence_band_eV": 4.45, "below_conduction_band_eV": 0.02, "kind": "shallow donor"}]}, "ground_state": {"method": "r²SCAN", "program": "our DFT code", "energy_above_hull_meV_per_atom": 50, "magnetic_order": "none"}, "notes_on_the_results": {"notes": ["VASP then ran HSE06 on two of the defect's structures and on the perfect cell, with the atoms held. Those are the states that were stable in r²SCAN or might become so, and the hybrid hasn't tested any other charge. The valence-band top is the perfect cell's highest level, moved by r²SCAN's step from its k-point to the true top, and the gap of 4.5 eV is HSE06's by our DFT code.", "As the Fermi level rises through the gap, the defect's charge goes from +1 to 0. (+1/0) is shallow: no deeper state of its electron was found, and a hydrogen-like model with a calculated band mass of 0.3 free-electron masses binds it by roughly 0.017 eV. No negative state was found to be stable in the gap.", "Counting from the valence-band top, the study from r²SCAN's energies, in the same gap, has (+1/0) shallow, about 0.017 eV from the conduction-band bottom by a hydrogen-like model.", "At a charge of +1, it has 6 O at 1.98 Å, where Zn had 6 O at 2.14 Å.", "In HSE06 some of the charge is in a band at a charge of 0, so that state is left out.", "At a charge of −1 the extra electrons spread widely from each of the search's usual starting structures that settled in PBEsol, whose conduction band lies too low. So three distorted starting structures were relaxed again at a k-point where that band lies 1.14 eV higher. None gave a settled structure with those electrons localised in the gap. A DX centre isn't ruled out.", "These further numbers aren't settled. A state at a charge of 0 isn't counted, since some of the charge is in a band. If it is counted, then by HSE06's own states, at +1 and 0, (+1/0) lies 0.43 eV inside the conduction band. The energy of so spread an electron depends on the cell. At its one k-point, the perfect crystal's lowest empty level lies 0.76 eV above the conduction-band bottom, and the electron gains up to 0.17 eV by exchange with itself.", "A shallow level's depth isn't the hybrid's own, since the model takes its mass and permittivity from the study in r²SCAN. HSE06 often makes so wide a gap too narrow, by a few tenths of an eV or, in the widest, by over 2 eV, so levels may lie further from one edge or both than is given, and one just inside the true gap may be missed."]}, "run_times": {"this_property": ["Our DFT code, r²SCAN single point (4 atoms, 256 k-points): 5 s on 4 vCPUs (AMD EPYC).", "Our DFT code, HSE06 single point with band energies (4 atoms, 196 k-points, bands at 2 k-points): 9 s on 16 vCPUs (AMD EPYC).", "Our DFT code, r²SCAN single point with band energies (4 atoms, 500 k-points, bands at 4 k-points): 3 s on 4 vCPUs (AMD EPYC).", "Our DFT code, r²SCAN DFPT Γ-point phonons, permittivity and Born charges with their ground state (4 atoms, 256 k-points, further k-points of its own for the field's response): 10 s on 4 vCPUs (AMD EPYC).", "pydefect, finite-size charge corrections, 9 runs: 2 to 3 s each on 4 vCPUs (Intel Xeon), summing to 19 s.", "Its runs, timed or not, include those on the perfect crystal, and the semilocal search for the defect's structures."]}}